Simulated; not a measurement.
{"film": "amorphous In–Ga–Sn oxide (In:Ga:Sn = 4:1:1)", "defect": "an oxygen vacancy", "series": "Oxygen vacancies in amorphous In–Ga–Sn oxide (In:Ga:Sn = 4:1:1), from site to site", "method": "Plane-wave PAW DFT in our DFT code, at the one k-point (¼, ¼, ¼) and at the film's own fixed lattice. r²SCAN found the structures, with the middle of a smooth cutoff at 330 eV in the searches and then at 540 eV. HSE06, DD-PBE0 and HISS are single points at those structures, at 510 eV. DD-PBE0 has 1/ε∞ = 0.254 of exact exchange, by the film's calculated ε∞, and HISS is a double range-separated hybrid. An even number of electrons was relaxed without spin, and then tested for a lower magnetic state in r²SCAN, but in the hybrids only at saddles with a narrow gap. \"HSE06, relaxed\" is no single point, but has each structure converged again in HSE06. At each charge DFT relaxed starting structures about the site, and for a full shell that stayed there a learned potential proposed more. The lowest form at the site was taken, which needn't be the lowest in the cell. Where hops were searched, it then settled, step by step, into any lower minimum that it reaches with its electrons kept, either over less than 0.2 eV or, if that minimum is no hop away, by a way no higher than its lowest hop. Values are for the settled form unless they say otherwise. A vacancy lies at that O site of the perfect film which is left over when all O are matched to those by the least movement, so it can move while trapped electrons stay on some of the same metals. An ionised one often settles at another site, and its main level then includes that move. Annealing, which wasn't done, would let an ionised one find lower sites and the glass close up further about it, and so raise its levels. Where no other start held two electrons, some moved metals or an O by 1 to 3 Å to make room for them, and how fast such a form arises is unknown. A formation energy has the Fermi level at the conduction edge, counts O from ½O₂ and H from ½H₂ at rest, and has Kumagai and Oba's correction for a charge's images. A level (q/q′) is the Fermi level at which those charges tie. Levels are counted from the same method's conduction edge in the perfect cell, with its atoms at rest, so a negative one is in the gap and a positive one in the band. That edge is at Γ, from a 2×2×2 mesh. Electrons that spread over more than a quarter of the atoms are the band's, and give no value. Atoms' shares and charges, lengths and harmonic wavenumbers are r²SCAN's. A free energy adds the ideal gas and three modes for each atom that comes or goes, and no other change in the film's vibrations or edges. To see whether the glass itself had relaxed, each full shell's form was undone, with any missing O put back in the best of up to 25 holes. A form one hop away wasn't, and may include such a gain. It's the end of one of the lowest few hops, and others may end lower. A metal counts as bonded to O and to H within 2.65 and 2.45 Å for In, 2.35 and 2.2 Å for Ga and 2.6 and 2.35 Å for Sn. A bond to O is broken or made if it passes that by 0.15 Å on both sides. Coordinates are in Å from the O, the vacant site, the H or the middle of two H.", "film's_making": "The film is modelled by 6 cubic and periodic cells of 155 atoms, with no surface and no hydrogen of their own. They're fully oxidised (In at +3, Ga at +3, Sn at +4), so no cation dopes them, and they have no carriers. A learned potential cooled each from a melt, at 30 K/ps from 1,900 to 700 K, at no pressure. Its cations began mixed at random, and cells so small can't show whether they would separate. r²SCAN relaxed the cells to zero pressure, though a cube keeps a shear stress, mostly of 1 to 2 GPa, and aged them: it put a vacancy (neutral, and +2) or a proton at each O, or a hydride beside each metal atom, relaxed, undid that and relaxed again, and kept forms that were over 0.04 eV lower with no O–O or metal–metal bond. A wider search can still find lower ones. A sputtered or ALD film isn't made so, and its structure may differ.", "known_errors": "A random sample of defects was repeated, across some tens of amorphous oxides of In or Sn with various other cations. At the same structures, 34 r²SCAN levels differed in VASP by 0.03 eV, and 70 formation energies by 0.05 (root mean squares; 2 and 4% of the gap). From each method's conduction edge, 136 levels lay on average 0.53 eV higher in r²SCAN than in the RPA with G₀W₀'s edge, and 0.38 higher in HSE06 (20 and 14% of G₀W₀'s gap). DD-PBE0's and HISS's differed from the RPA's by 2 and 4% of it (root mean squares), though their gaps are 19 and 23% wider. None of those was a one-electron level, or that of a hydroxyl's own search. The following tests are of the same methods in amorphous In–Ga–Zn oxides, and not in this film. At 34 sites r²SCAN's search was repeated with twice the effort and another seed. Of their 60 forms, 49 kept their energy within 0.05 eV. Seven came out lower, by up to 0.4 eV (about 30% of r²SCAN's gap), and four higher, by up to 0.75. Forms in five compositions were relaxed again in cells eight times as large, in r²SCAN at the lower cutoff and with no new search. Some bare vacancies then gave their electrons to the band, and fell by 0.4 to 1.5 eV (30% of r²SCAN's gap or more), so the small cell can hold forms that a film wouldn't. They were all three neutral ones whose filled level lay within 0.3 eV of the conduction edge, three of 13 from there to 0.7, and seven of nine at +1 within 0.6, but none of 13 deeper forms. With electrons kept at the defect, 39 levels moved by 0.05 eV (root mean square; 4% of that gap), and 81 formation energies by 0.06, but 20 others, in which more than five atoms move over 0.5 Å, by 0.18 (15%). Where the ionised vacancy barely stays at its site, how far it settles depends on the search. ", "lab_check": "Nothing that this method gives for defects in this film has been checked against measurements. Against six measured amorphous oxides with Sn or Mg, HSE06's gaps were on average 31% too narrow, and HISS's and DD-PBE0's 12 and 15% off (root mean squares). What follows is of the same method in oxides of In, Ga and Zn alone. We found no measured thermodynamic level or formation energy of this defect in an amorphous film, so those and their trends with composition are unchecked. In crystalline ZnO, each method makes the vacancy deep, with no stable +1 charge, as is observed. Its filled level's depth there was 32% (1.0 eV) less than its absorption peak's energy in HSE06, which misses our bar of 0.8 eV, and 9 to 11% less in DD-PBE0 and HISS. With no bar set, 53 neutral vacancies' filled levels in amorphous InGaZnO₄ were compared with the mean optical depths of states in two sorts of transistor, which were put down to vacancies only by comparison with DFT. On average HSE06's were 17 and 31% too shallow, DD-PBE0's 36 and 13% too deep, and HISS's within 15%. HSE06's gap of amorphous InGaZnO₄ is 21% under measured ones, and DD-PBE0's and HISS's are 8 to 9% over.", "cell": {"atoms": "In40 Ga10 Sn10 O95", "side_Å": 12.58, "film's_density_g/cm³": 6.61}, "site": "cell 1, site 82 (InGaSn), an O that was chosen at random, apart from its cell's others", "that_O_in_the_perfect_film": {"its_metals_(and_how_many_O_each_has)": "Ga at 1.91 Å (4 O), Sn at 2.03 Å (6 O), In at 2.19 Å (6 O)", "Bader_charge_e": -1.29, "electron's_potential_energy_over_the_mean_at_O_eV": -0.02, "atoms_within_3.5_Å_xyz": "O 0.00 0.00 0.00; Ga -1.84 -0.48 -0.03; Sn -0.14 1.98 -0.41; In 0.98 -0.32 1.93; O 1.62 1.86 0.64; O 0.89 -2.34 1.10; O -1.57 -1.99 -1.13; O -2.42 1.07 -0.88; O -2.10 -0.65 1.76; In 2.28 -1.86 -0.41; O -1.28 2.56 1.16; O -0.39 1.85 -2.47; O 2.97 -0.27 -1.54; O 3.05 -0.73 1.24; Ga -0.20 -2.06 -2.68"}, "cell's_gap_eV": {"r²SCAN": 1.23, "HSE06": 2.22, "DD-PBE0": 2.95, "HISS": 3.2, "HSE06, relaxed": 2.28}, "calculated_static_permittivity_in_the_correction": 15.8, "charges": [{"charge": "+2", "starting_structures": "28, of which 4 went to another place or bonding", "film's_change": {"furthest_move": "Ga by 1.09 Å", "move_over_0.5_Å": "1 Ga, 3 O, 2 In and 1 Sn", "bonds_broken": "3 In–O and 1 Ga–O", "bonds_made": "2 In–O and 1 Ga–O"}, "atoms_within_3.5_Å_xyz": "O 0.99 1.45 0.65; In 0.37 -0.23 1.99; Ga -2.28 -0.59 -0.10; Sn -0.60 2.26 -0.46; O -1.75 -0.31 1.61; O 0.91 -2.10 1.11; O -2.22 1.03 -0.94; O -1.43 -1.92 -1.08; In 2.52 -1.96 -0.25; O -0.43 1.92 -2.54; O 2.88 -0.36 -1.57; Ga 0.01 -1.99 -2.65; O -1.58 2.74 1.23; O 1.03 -2.99 -1.44", "formation_energy_eV": {"r²SCAN": 2.05, "HSE06": 2.18, "DD-PBE0": 2.84, "HISS": 3.31, "HSE06, relaxed": 2.26}, "of_which_the_images'_correction_in_r²SCAN_eV": 0.27, "a_lower_form_one_hop_away": {"hop": "the vacancy moves", "barrier_in_r²SCAN_eV": 0.63, "formation_energy_eV": {"r²SCAN": 1.51, "HSE06": 1.65, "DD-PBE0": 2.32, "HISS": 2.9, "HSE06, relaxed": 1.72}}}, {"charge": "+1", "starting_structures": "4, of which 4 gave electrons to the conduction band", "no_form": "r²SCAN found none here, and the hybrids weren't tried."}, {"charge": "0", "starting_structures": "31, of which 2 gave electrons to the conduction band", "trapped_electrons": {"of_the_highest_filled_level": "Sn with 4 O has 29% (and gains 0.95 e)"}, "film's_change": {"furthest_move": "O by 0.55 Å", "move_over_0.5_Å": "1 O and 1 In", "bonds_broken": "1 In–O"}, "atoms_within_3.5_Å_xyz": "Sn -0.19 1.76 -0.34; O 1.51 1.42 0.95; Ga -2.27 -0.48 -0.13; O -1.45 -1.90 -1.09; O 0.95 -2.21 1.15; In 1.40 -0.41 2.24; O -2.08 -0.52 1.66; O -2.71 1.06 -1.02; O -1.36 2.59 1.17; In 2.46 -2.00 -0.27; O 2.98 -0.38 -1.44; Ga -0.12 -2.06 -2.64; O -0.61 1.80 -2.87", "trapped_electrons'_Kohn–Sham_level_eV": {"r²SCAN": -0.21, "HSE06": -0.67, "DD-PBE0": -1.34, "HISS": -1.13, "HSE06, relaxed": -0.85}, "formation_energy_eV": {"r²SCAN": 3.15, "HSE06": 3.02, "DD-PBE0": 3.05, "HISS": 3.56, "HSE06, relaxed": 3.03}}], "level_(+2/0)_from_the_conduction_edge_eV": {"r²SCAN": 0.55, "HSE06": 0.42, "DD-PBE0": 0.11, "HISS": 0.12, "HSE06, relaxed": 0.39}, "stable_charge_at_the_conduction_edge,_before_any_hop": {"r²SCAN": "+2", "HSE06": "+2", "DD-PBE0": "+2", "HISS": "+2", "HSE06, relaxed": "+2"}, "those_methods_agree_on_it": true, "notes": ["At charge +2, the film doesn't go back once the defect is undone, but in r²SCAN stays 0.18 eV over where it began.", "At charge 0, in r²SCAN, the highest filled level lies over the conduction edge or within 0.3 eV of it, so in a larger cell the band may take its electrons.", "At charge 0, r²SCAN's search found a way under 0.2 eV high on which it gives electrons to the conduction band."], "note_on_the_runs": "A run of rough relaxations has up to four, with the time of all and the steps of the longest.", "run_times": ["rough r²SCAN relaxations of a search, in our DFT code, 30 runs (154 to 155 atoms): 82 to 1,283 s each on 4 vCPUs (AMD EPYC, Intel Xeon).", "relaxations with a learned potential, and not DFT, 2 runs (154 atoms): 6 to 7 s each on one shared H100.", "r²SCAN relaxation and single point, in our DFT code, 4 runs (154 to 155 atoms): 207 to 376 s each on 8 vCPUs (AMD EPYC, Intel Xeon).", "single points in HSE06, DD-PBE0, HISS, with the search for lower states, in our DFT code, 3 runs (154 to 155 atoms): 38 to 40 s each on one H100.", "HSE06 relaxation and single point, in our DFT code, 3 runs (154 to 155 atoms): 22 to 31 s each on one H100.", "the molecule O₂ in each method, in our DFT code (2 atoms): 59 s on one H200.", "r²SCAN force constants by finite differences, in our DFT code (155 atoms): 738 s on 8 vCPUs (Intel Xeon).", "single points in r²SCAN, HSE06, DD-PBE0, HISS, with the search for lower states, in our DFT code (155 atoms): 106 s on one H100.", "single points in HSE06, with the search for lower states, in our DFT code (155 atoms): 34 s on one H100."]}